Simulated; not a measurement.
{"material": "amorphous Bi₆₃Te₃₇ oxide", "family": "optical oxide films and glasses", "design": {"base": "Te", "second": "Bi", "second_percent": 63, "third": null, "third_percent": 0, "fourth": null, "fourth_percent": 0}, "nominal_atomic_percent": {"Bi": 23.46, "O": 62.76, "Te": 13.78}, "method": "One cell of this glass, which learned potentials quenched from the melt and DFT then relaxed. One cell's values scatter about the glass's. Springs kept the hot anions from pairing. So fast a quench leaves more disorder than a real glass has, and the composition may really crystallise or unmix. VASP then calculated the cells in r²SCAN+rVV10 at one k-point, without spin. A cell counts as relaxed if no force is over 0.15 eV/Å. A learned potential proposes how the ions follow a strain or a field, and directions in which it slides are pinned. That can leave one cell's modulus a fifth too high. The moduli are Voigt's averages, an upper bound. Neighbours are counted within 1.32 times the cation's usual distance to its three nearest anions, and their means are over the cations. The mean bond length averages each kind of bond's median. The formation energy is from the elements' crystals and molecules, whose runs had their own cutoff and k-meshes, with no correction. The electrons' responses are plain r²SCAN's. ε∞ and the Born charges are from our DFT code, by perturbation theory on a 3×3×3 mesh, and the ions' part of κ from its r²SCAN+rVV10 forces at one k-point. For the charges and the ions' part, our DFT code first relaxed each cell's atoms and volume again, in r²SCAN+rVV10. ε∞, the other values and any relaxed structure shown are of the cells as VASP had relaxed them. The spectrum is VASP's, of independent electrons on a 2×2×2 mesh, with the empty bands raised by HSE06's shift. Tauc's line is fitted where α is 30,000 to 200,000 per cm, and no gap is given where it ends well below the cells' lowest transitions. The index is at 633 nm, from our DFT code's ε∞, with that spectrum's dispersion.", "check_against_measurements": {"summary": "Against measurements on dense films and bulk glasses of oxides and oxynitrides, this method's mean error, and its root-mean-square error in a change, were: density 1% low and 5% (45 cases); Young's modulus 18% low and 21% (29 cases); index 1% high and 3% (34 cases); dielectric constant κ 3% low and 37% (76 cases); Tauc gap 13% low and 23% (31 cases, and 1 with no value). Over amorphous materials of all sorts, they were 1% high and 2% for 50 bond lengths, and 1% high and 13% for 53 coordination numbers. No formation energy or thermal conductivity was compared. Those cases had ε∞, the Born charges and the forces from VASP, so the index and κ with our DFT code's haven't been compared with measurements.", "properties": {"density": {"bar": "met", "least_change_taken_as_resolved": "12%"}, "Young's modulus": {"bar": "missed, with an error in a change of 21% (23% among films), against a bar of 11% and 64% for predicting no change", "least_change_taken_as_resolved": "26%"}, "refractive index": {"bar": "missed, with an error in a change of 4.1% among films, against a bar of 3.5% and 19% for predicting no change", "least_change_taken_as_resolved": "7%"}, "dielectric constant κ": {"bar": "missed, with an error in a change of 37% (45% among films), against a bar of 15% and 90% for predicting no change", "least_change_taken_as_resolved": "57%"}, "Tauc gap": {"bar": "missed, with an error in a change of 23%, against a bar of 9% and 39% for predicting no change", "least_change_taken_as_resolved": "26%"}, "mean bond length": {"bar": "missed, with an error in a change of 2.7% among films, against a bar of 2% and 22% for predicting no change", "least_change_taken_as_resolved": "4%"}, "mean coordination number": {"bar": "missed, with an error in a change of 13% (15% among films), against a bar of 10% and 69% for predicting no change", "least_change_taken_as_resolved": "17%"}}}, "atoms_in_the_cell": {"Bi": 24, "O": 64, "Te": 14}, "density_g_per_cm3": 7.243, "youngs_modulus_gpa": null, "mean_coordination": 4.684, "mean_bond_length_angstrom": 2.197, "formation_energy_ev_per_atom": -1.234, "static_dielectric_constant": 26.063, "refractive_index": 2.264, "tauc_gap_ev": 3.467, "bulk_modulus_gpa": null, "shear_modulus_gpa": null, "electronic_dielectric_constant": 4.787, "hse06_gap_between_levels_at_gamma_ev": 3.364, "failures": [], "structure_from_the_learned_potential": {"cubic_cell_side_angstrom": 12.255, "positions_angstrom": {"Bi": [[11.969, 11.84, 10.435], [5.177, 1.853, 7.263], [1.191, 0.822, 2.203], [2.147, 8.673, 12.204], [0.342, 6.831, 5.858], [0.039, 6.214, 9.55], [0.247, 4.815, 2.276], [9.157, 9.103, 4.979], [6.274, 6.369, 4.974], [1.954, 2.727, 8.802], [8.837, 2.663, 5.118], [9.323, 5.753, 3.653], [3.747, 1.734, 11.742], [6.631, 7.632, 1.109], [9.163, 5.561, 7.302], [8.986, 4.605, 11.331], [9.464, 2.0, 1.723], [4.165, 5.537, 11.11], [3.666, 3.226, 3.608], [2.883, 11.453, 9.214], [6.663, 12.183, 2.421], [3.689, 8.819, 5.566], [2.534, 0.292, 5.299], [3.451, 6.666, 2.832]], "O": [[2.285, 4.604, 2.572], [2.254, 10.247, 7.049], [9.342, 3.638, 9.073], [4.759, 5.212, 4.065], [9.979, 5.763, 0.965], [2.644, 4.113, 5.29], [8.654, 8.058, 0.026], [3.324, 6.134, 9.149], [3.76, 3.674, 7.945], [0.46, 11.834, 4.477], [11.077, 6.282, 7.848], [8.136, 10.601, 2.193], [1.04, 4.439, 7.307], [5.228, 3.44, 0.322], [2.646, 6.656, 11.916], [7.906, 11.133, 8.323], [10.699, 11.495, 0.886], [7.852, 1.481, 3.115], [3.705, 9.765, 10.993], [10.471, 3.202, 11.951], [8.05, 3.325, 0.683], [0.837, 7.763, 2.102], [7.835, 4.772, 4.957], [1.003, 7.839, 7.552], [7.49, 6.623, 2.972], [1.719, 2.034, 4.016], [10.881, 1.3, 9.885], [1.233, 1.847, 6.592], [4.887, 7.976, 3.983], [6.321, 10.156, 12.093], [10.481, 10.391, 9.572], [4.254, 1.802, 5.432], [3.645, 8.683, 1.47], [3.535, 1.161, 8.368], [6.164, 11.458, 4.405], [5.619, 7.594, 11.17], [7.214, 9.597, 6.079], [9.443, 1.362, 7.311], [10.393, 8.278, 2.352], [0.448, 4.98, 0.16], [8.126, 0.417, 0.492], [2.737, 9.903, 4.0], [5.025, 5.99, 1.392], [2.089, 0.521, 10.732], [10.789, 1.591, 4.648], [9.931, 11.208, 4.579], [2.976, 3.442, 10.752], [2.299, 7.319, 5.098], [11.786, 8.582, 4.705], [3.118, 0.105, 3.176], [10.437, 6.507, 10.678], [12.222, 4.108, 9.957], [5.45, 5.703, 7.137], [5.449, 11.853, 7.054], [2.111, 10.822, 1.319], [9.38, 6.98, 5.649], [10.147, 4.051, 6.25], [0.791, 11.885, 8.544], [2.628, 1.987, 1.164], [9.958, 9.623, 6.925], [9.608, 3.581, 3.288], [1.181, 9.581, 9.62], [12.212, 2.821, 1.621], [7.147, 5.655, 0.228]], "Te": [[3.63, 10.52, 2.4], [3.598, 5.513, 7.372], [12.032, 9.119, 2.866], [9.024, 9.689, 8.583], [0.578, 9.78, 7.826], [10.406, 7.45, 0.224], [0.896, 3.443, 5.62], [0.105, 3.22, 11.758], [8.959, 10.956, 0.457], [7.067, 11.497, 6.126], [10.589, 2.434, 8.304], [6.409, 4.346, 1.451], [5.541, 9.395, 10.612], [11.181, 12.232, 5.543]]}}, "structure_relaxed_by_dft": {"cubic_cell_side_angstrom": 12.151, "positions_angstrom": {"Bi": [[11.569, 11.546, 10.51], [5.163, 1.8, 7.233], [1.351, 0.785, 2.136], [2.105, 8.545, 12.135], [0.135, 6.674, 5.916], [0.216, 6.345, 9.539], [0.268, 4.807, 2.343], [9.127, 8.984, 4.907], [6.264, 6.408, 5.02], [1.9, 2.758, 8.718], [8.885, 2.61, 5.041], [9.317, 5.728, 3.592], [3.858, 1.765, 11.599], [6.551, 7.683, 1.156], [9.165, 5.38, 7.209], [8.985, 4.714, 11.255], [9.417, 1.99, 1.604], [4.133, 5.465, 10.895], [3.751, 3.163, 3.567], [2.701, 11.43, 9.195], [6.55, 0.016, 2.399], [3.525, 8.673, 5.639], [2.597, 0.237, 5.287], [3.401, 6.601, 2.923]], "O": [[2.322, 4.558, 2.59], [2.137, 10.218, 7.007], [9.237, 3.52, 8.929], [4.787, 5.175, 4.14], [9.887, 5.885, 0.969], [2.7, 3.964, 5.273], [8.602, 8.248, 0.053], [3.009, 5.963, 9.019], [3.792, 3.645, 7.867], [0.581, 11.71, 4.359], [11.045, 6.242, 7.871], [7.881, 10.518, 1.838], [1.033, 4.381, 7.162], [5.266, 3.592, 0.158], [2.601, 6.54, 11.763], [7.722, 10.921, 8.473], [10.252, 11.253, 0.296], [7.892, 1.445, 3.101], [3.506, 9.463, 10.736], [10.482, 3.259, 11.807], [8.054, 3.414, 0.652], [0.786, 7.508, 2.276], [7.929, 4.783, 5.053], [1.003, 7.786, 7.489], [7.44, 6.614, 3.015], [1.824, 1.967, 3.964], [10.302, 1.0, 9.884], [1.178, 1.779, 6.506], [4.872, 7.93, 4.071], [5.835, 10.386, 11.999], [10.272, 10.052, 9.579], [4.383, 1.747, 5.326], [3.664, 8.539, 1.464], [3.431, 1.117, 8.198], [6.265, 11.197, 4.335], [5.693, 7.691, 11.119], [7.09, 9.388, 6.174], [9.404, 1.274, 7.154], [10.3, 8.255, 2.569], [0.441, 5.043, 0.232], [7.835, 0.581, 0.414], [2.708, 9.746, 3.957], [5.04, 5.991, 1.425], [2.105, 0.723, 10.688], [10.777, 1.494, 4.492], [10.032, 10.978, 4.32], [2.985, 3.5, 10.695], [2.214, 7.149, 5.047], [11.72, 8.616, 4.834], [3.24, 0.044, 3.161], [10.414, 6.678, 10.659], [0.12, 4.202, 9.901], [5.321, 5.876, 7.196], [5.318, 11.671, 6.933], [2.257, 10.714, 1.278], [9.645, 6.916, 5.633], [10.291, 3.96, 6.145], [0.636, 11.778, 8.536], [2.862, 1.992, 1.229], [9.777, 9.71, 6.861], [9.59, 3.555, 3.176], [0.977, 9.447, 9.595], [0.069, 2.8, 1.601], [7.177, 5.743, 0.259]], "Te": [[3.707, 10.34, 2.423], [3.497, 5.449, 7.245], [12.006, 8.985, 2.985], [8.834, 9.463, 8.488], [0.473, 9.713, 7.784], [10.33, 7.579, 0.251], [0.918, 3.356, 5.498], [0.221, 3.297, 11.688], [8.4, 10.962, 0.037], [6.975, 11.273, 6.116], [10.457, 2.19, 8.375], [6.375, 4.421, 1.412], [5.379, 9.424, 10.491], [11.166, 12.035, 5.379]]}}, "notes_on_the_results": {"why_null": "Values of youngs_modulus_gpa, bulk_modulus_gpa and shear_modulus_gpa that aren't known to be sound are left out."}, "run_times": ["r²SCAN response to a field in our DFT code, 8 runs (102 atoms): 41 to 49 s each on one H100.", "r²SCAN+rVV10 relaxation in our DFT code, 4 runs (102 atoms): 76 to 684 s each on 8 vCPUs (AMD EPYC, Intel Xeon).", "r²SCAN+rVV10 force constants in our DFT code, along moves proposed by the learned potential PET-MAD-S 1.6, 4 runs (102 atoms): 155 to 331 s each on 8 vCPUs (AMD EPYC, Intel Xeon)."]}